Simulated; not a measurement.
{"formula": "CaV2O4", "space_group": "Fddd", "property": "band gap", "method": {"name": "HSE06, without phonons or spin–orbit coupling", "program": "dft", "known_error": "In our tests on seven magnetic oxides of Ti or V, HSE06's gap was 0.9 to 2.2 eV wider than the measured one."}, "notes": ["Whether the gap is direct is judged in the zone of the magnetic cell, which is twice as large as the crystal's primitive cell and folds its bands.", "Excitations within a partly filled d shell can absorb light far below this gap.", "The remaining notes are on the crystal's structure and ground state.", "r²SCAN+U can choose the wrong magnetic order, or give one to a crystal that really has none."], "caution": "The crystal's structure or ground state is in some doubt; see the notes after the results.", "values": {"band_gap_eV": 2.62, "gap_type": "indirect", "least_direct_gap_eV": 2.7, "sizes_of_the_largest_moments_within_atomic_spheres_μB": {"V": 1.56}}, "measured": ["Measured on CaV2O4 (calcium ferrite type, Pnma): optical gap 0.07 eV (polycrystal, optical conductivity).", "Measured on CaV2O4 (calcium ferrite type, Pnma): optical gap 0.07 eV (polycrystal, onset of interband conductivity, optical conductivity).", "Measured on CaV2O4 (Pnma): optical gap 0.07 eV (onset of optical conductivity, optical conductivity from reflectivity).", "Measured on CaV2O4 (antiferromagnetic low-temperature phase, P21/c): ordered moment 1.06 μB (for V, neutron powder diffraction).", "Measured on CaV2O4 (monoclinic distorted CaFe2O4-type, P21/c): ordered moment 1.01 μB (single crystal, for V, 6 K, single-crystal neutron diffraction)."], "structure": {"origin_choice": 2, "cell": {"a": 8.215, "b": 8.777, "c": 9.33}, "sites": [["Ca", "8a", 0.125, 0.125, 0.125], ["V", "16d", 0.5, 0.5, 0.5], ["O", "32h", 0.0078, 0.0217, 0.7253]], "relaxed_in": "r²SCAN+U (U = 1 eV on V)", "starting_structure": "a calculated one from the Materials Project"}, "ground_state": {"method": "r²SCAN+U", "program": "dft", "energy_above_hull_meV_per_atom": 77, "band_gap_eV": 1.16, "magnetic_order": "antiferromagnetic"}, "notes_on_the_results": {"notes": ["The remaining notes are on the crystal's structure and ground state.", "The crystal's relaxation began in space group I4_1/amd with 14 atoms in the primitive cell, and didn't keep that symmetry.", "The crystal lies 77 meV per atom above another structure of this formula, one from the Materials Project in space group P2_1/c."]}, "run_times": {"this_property": ["HSE06 single point with band energies (28 atoms, 32 k-points, bands at 3 k-points, spin-polarised): 3.1 min on 16 vCPUs (AMD EPYC)."]}}